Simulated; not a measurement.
{"formula": "Zn4OS3", "space_group": "P-43m", "property": "large polarons", "method": {"name": "r²SCAN, by Fröhlich's model and Feynman's solution of it, from the band masses, the Born charges and the vibrations at Γ", "program": "dft", "known_error": "In our tests on six simple semiconductors and halides, the electrons' coupling lay within 20% of the value that follows from measurements in five (listed by Devreese, arXiv:cond-mat/0004497) and was half of it in CuCl (whose measured phonon we took from memory), and holes, edges of d or f bands and compounds of Pb, Bi or Po weren't tested."}, "notes": ["Masses are in electron masses, at the polar phonons' energy from each band edge, and α is the Fröhlich coupling. The model leaves out short-range forces, which can trap a carrier whatever its α.", "The remaining notes are on the crystal's structure and ground state.", "The gap of an oxide of Zn, Cd, In or tetravalent Sn in r²SCAN is often half the real one."], "values": {"electron_frohlich_coupling": 0.604, "electron_polaron_binding_meV": 29, "electron_polaron_mass_m_e": 0.22, "hole_frohlich_coupling": 1.27, "hole_polaron_binding_meV": 62, "hole_polaron_mass_m_e": 1.2, "mean_longitudinal_polar_phonon_meV": 48}, "structure": {"cell": {"a": 5.178}, "sites": [["Zn", "4e", 0.2276, 0.2276, 0.2276], ["O", "1a", 0, 0, 0], ["S", "3c", 0, 0.5, 0.5]], "relaxed_in": "r²SCAN", "starting_structure": "a calculated one from the Open Quantum Materials Database"}, "ground_state": {"method": "r²SCAN", "program": "dft", "energy_above_hull_meV_per_atom": 79, "magnetic_order": "none"}, "notes_on_the_results": {"notes": ["ε∞ is 5.38 and ε₀ is 9.44, and 1/ε∞ − 1/ε₀, as a mean over directions, is 0.0800. The longitudinal polar modes that screen most lie between 40 and 54 meV.", "Electrons, at Γ: the conductivity mass is 0.20, and α uses ⟨√m⟩² = 0.20. Summed over the polar modes, α is 0.60, and with a mean phonon of 48 meV the length √(ħ/2mω) is 19.9 Å. The polaron is bound by 29.2 meV, and its mass is 0.22.", "Holes, at Γ: the conductivity mass is 0.97, and α uses ⟨√m⟩² = 0.89, over 3 bands. Summed over the polar modes, α is 1.27, and with a mean phonon of 48 meV the length √(ħ/2mω) is 9.5 Å. The polaron is bound by 62.2 meV, and its mass is 1.2. By direction and band, the masses run from about 0.17 to 3.4 or more, so one mass stands for them only roughly."]}, "run_times": {"this_property": ["r²SCAN DFPT Γ-point phonons, permittivity and Born charges with their ground state (8 atoms, 108 k-points, 256-point k-mesh for the density and further k-points of its own for the field's response): 87 s on 4 vCPUs (AMD EPYC).", "r²SCAN single point with band energies, 2 runs (8 atoms, 5×5×5 k-mesh): 5 s (bands at 6 k-points) and 14 s (bands at 49 k-points) on 4 vCPUs (AMD EPYC).", "Together these used 7.1 vCPU-minutes."]}}